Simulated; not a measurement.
{"material": "amorphous Sb₂₇In₉Se₅₄S₁₀", "nominal_atomic_percent": {"In": 9.0, "S": 10.0, "Sb": 27.0, "Se": 54.0}, "how_its_cells_were_made": "A learned potential (a NEP) cooled 6 melts of about 100 atoms (starting temperature 1200 K) at 2.1 K/ps, under 0.3 GPa, and another, PET-MAD, annealed them. VASP, in r²SCAN+rVV10 without spin, then relaxed each glass's atoms and volume at 0 K. The melts were cooled under a load, which was chosen to bring six trial glasses near their measured densities. So fast a quench leaves more disorder than a real glass has, and the composition may really crystallise or unmix.", "cell": "Number 2 of 4. One cell's values scatter about the glass's.", "atoms_in_the_cell": {"In": 9, "S": 10, "Sb": 27, "Se": 54}, "structure": {"method": "A learned potential's quench, last relaxed in r²SCAN+rVV10 by our DFT code.", "cubic_cell_side_angstrom": 14.219, "positions_angstrom": {"In": [[6.46, 0.72, 2.1], [0.44, 10.51, 10.72], [2.54, 9.02, 3.89], [1.91, 9.69, 0.07], [9.28, 6.29, 11.67], [13.87, 0.03, 13.33], [3.92, 2.31, 13.75], [14.02, 0.34, 9.85], [11.7, 9.05, 9.03]], "S": [[3.48, 10.17, 9.98], [8.55, 0.63, 3.49], [12.87, 2.46, 14.14], [12.3, 13.86, 11.42], [1.54, 3.63, 5.4], [1.16, 11.91, 12.9], [8.1, 1.23, 0.08], [1.92, 7.57, 1.6], [1.53, 1.0, 11.63], [1.03, 12.44, 9.24]], "Sb": [[7.11, 2.26, 8.6], [11.07, 1.68, 1.58], [12.72, 3.76, 8.54], [2.39, 3.66, 8.08], [2.93, 13.2, 11.62], [10.01, 14.05, 9.23], [11.06, 10.37, 5.34], [6.47, 8.27, 8.13], [5.73, 11.35, 9.94], [13.36, 13.26, 2.9], [4.89, 5.53, 4.82], [9.61, 5.88, 7.9], [5.63, 7.46, 0.86], [10.29, 6.15, 1.17], [0.78, 5.05, 11.34], [0.45, 2.84, 1.57], [4.08, 8.19, 11.33], [7.22, 0.27, 12.21], [5.64, 11.21, 3.26], [9.13, 12.56, 2.76], [2.51, 13.07, 4.71], [7.26, 3.86, 14.09], [12.48, 8.13, 12.72], [0.09, 11.29, 6.96], [8.04, 3.42, 5.21], [8.11, 8.03, 3.65], [13.74, 7.68, 2.24]], "Se": [[3.12, 4.38, 10.61], [9.76, 4.18, 13.23], [7.98, 0.04, 7.54], [6.59, 12.47, 1.23], [4.97, 8.07, 4.55], [2.58, 0.33, 6.94], [13.15, 3.13, 10.99], [13.52, 9.8, 4.77], [9.9, 8.21, 13.37], [4.41, 5.44, 7.47], [6.49, 6.32, 12.94], [9.5, 8.53, 7.65], [13.22, 9.68, 0.53], [1.08, 7.23, 5.2], [10.62, 8.15, 2.96], [12.67, 1.48, 3.63], [5.79, 2.57, 6.24], [7.38, 9.26, 1.41], [3.79, 7.67, 8.19], [1.27, 0.39, 1.29], [12.44, 4.83, 4.7], [6.24, 10.79, 7.49], [12.05, 10.36, 11.33], [4.49, 13.66, 8.01], [11.47, 6.41, 10.02], [11.44, 11.45, 7.71], [9.07, 1.66, 10.8], [1.33, 8.31, 12.0], [4.24, 13.96, 13.72], [2.51, 11.09, 2.3], [2.16, 5.33, 4.21], [8.9, 11.92, 10.34], [11.8, 13.3, 0.81], [0.1, 9.05, 8.32], [11.18, 12.88, 4.6], [2.72, 10.84, 6.08], [8.92, 12.42, 12.61], [13.91, 1.62, 7.59], [4.54, 9.6, 13.54], [10.66, 4.23, 3.23], [7.56, 5.75, 2.39], [12.91, 5.85, 0.53], [0.5, 5.48, 8.47], [9.62, 3.08, 7.33], [4.77, 1.13, 9.59], [11.54, 6.49, 6.0], [5.88, 2.99, 12.05], [7.71, 5.9, 5.96], [7.7, 5.64, 9.73], [6.79, 9.01, 10.65], [1.96, 4.03, 13.89], [5.05, 13.51, 4.46], [7.94, 11.23, 4.65], [4.92, 2.77, 1.96]]}}, "density": {"method": "The volume that VASP's r²SCAN+rVV10 gave after the learned potential's quench.", "known_error": "It was about 4% under the measured density in 32 chalcogenide glasses and films.", "g_per_cm3": 5.14}, "thermal_conductivity": {"method": "Calculated by the harmonic theory of Allen and Feldman, in r²SCAN+rVV10 without spin, by our plane-wave PAW DFT code. That relaxed the cell's atoms again at its volume, to 0.003 eV/Å, and found its force constants by perturbation theory, at 300 eV and Γ. They were interpolated to 4×4×4 wavevectors. The long-ranged forces of the Born charges are left out in this cell, where the filled and empty levels at that k-point, which may be a defect's, lie within 0.5 eV, and the levels there are smeared by 0.05 eV. A mode's diffusivity sums its couplings to the others by the heat flux, and we gave that sum's delta function a Gaussian's standard deviation of 0.38 meV, which is four spacings of the lower half of the modes. The modes have Bose–Einstein statistics, and the structure is frozen at every temperature. Anharmonicity, the long free paths of sound waves, any electrons' heat and a film's interfaces are left out.", "known_error": "It usually reads low, and it failed its check on changes. For about 35 chalcogenide glasses and films at room temperature, it gave a median of about 0.75 of the measured value, and 0.6 to 1.15 for eight in ten. Most bulk selenides read about 0.7, as did Ge₂Sb₂Te₅, the best-measured film, while one laboratory's films and two Te-rich glasses mostly read high. It followed the changes among bulk Ge–Ga–Se glasses, but among like tellurides it did worse than assuming none. Other temperatures are unchecked, and many such glasses soften or crystallise below 600 K.", "at_300_k_w_per_m_k": 0.181, "along_x_y_and_z_at_300_k_w_per_m_k": [0.187, 0.166, 0.189], "by_temperature_w_per_m_k": {"100 K": 0.162, "150 K": 0.173, "200 K": 0.177, "250 K": 0.179, "300 K": 0.181, "400 K": 0.182, "500 K": 0.183, "600 K": 0.183}, "notes_on_the_results": {"cautions": ["It had an imaginary mode of 11.6 cm⁻¹ at Γ, and was pushed along that and relaxed again."]}}, "notes_on_the_results": {"remarks": ["4 of the 6 melts showed Bragg peaks at first, and ended amorphous only when cooled again, faster.", "2 of the 6 melts ended with crystallites or stacked layers, and are left out."]}, "run_times": ["r²SCAN+rVV10 relaxation, perturbation theory and Allen–Feldman sums in our DFT code (100 atoms): 1,699 s on 16 vCPUs (AMD EPYC)."]}